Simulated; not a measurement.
{"formula": "CaPbCr2O8", "space_group": "P-3m1", "property": "relaxed structure and formation energy", "method": {"name": "r²SCAN", "program": "dft", "known_error": "On oxides and halides in our tests, it missed measured formation enthalpies by 0.07 eV per atom and volumes by 1% on average. Its competing phases and elements may have used any of our builds. Put on one zero, their energies agreed within 0.13 meV per atom in nine of ten, but about one magnetic run in fifty ended in another state."}, "notes": ["A learned potential took the relaxation's first steps, and DFT finished it. No distortion of lower symmetry was looked for, except any that an order of spins or orbitals brings, so the crystal may be unstable against one.", "The values with spin–orbit coupling rest on a further run, with no atom moved. All the others leave it out. In our tests on four compounds of Pb, formation energies lay 0.12 eV per atom below measured enthalpies on average without the coupling, and 0.03 below with it.", "The hull is built from a list of measured and predicted phases of these elements, in the same method. Most of those were relaxed by a learned potential and then loosely by DFT, which in a few left the potential's cell as it was.", "In our tests the cohesive energies of 22 transition metals missed by 0.4 eV per atom on average, and a compound carries its elements' errors in proportion.", "Without spin–orbit coupling, which lowers free atoms of Tl, Pb, Bi and Po, the cohesive energy is too high.", "A label such as O1 counts that element's sites, in the structure's order.", "Our list of phases has no other structure of this formula, so none was compared.", "In a chromate or an alkali metal's vanadate, the gap in r²SCAN can be too wide, as four were by 15 to 23% in our tests.", "With spin–orbit coupling a gap in r²SCAN is usually too narrow, so it needn't be nearer the real one than the gap without."], "structure": {"cell": {"a": 5.631, "c": 7.167}, "sites": [["Ca", "1a", 0, 0, 0], ["Pb", "1b", 0, 0, 0.5], ["Cr", "2d", "1/3", "2/3", 0.2973], ["O", "2d", "1/3", "2/3", 0.521], ["O", "6i", 0.1725, 0.8275, 0.2242]], "relaxed_in": "r²SCAN", "before_relaxation": {"source": "a calculated one from the Alexandria database", "space_group": "P-3m1", "cell": {"a": 5.732, "c": 7.198}, "sites": [["Ca", "1a", 0, 0, 0], ["Pb", "1b", 0, 0, 0.5], ["Cr", "2d", "1/3", "2/3", 0.2967], ["O", "2d", "1/3", "2/3", 0.5227], ["O", "6i", 0.1724, 0.8276, 0.2237]]}}, "values": {"formation_energy_eV_per_atom": -2.092, "energy_above_hull_meV_per_atom": 55, "cohesive_energy_eV_per_atom": 4.98, "band_gap_eV": 2.59, "gap_is_direct": false, "least_direct_gap_eV": 2.76, "density_g_per_cm3": 4.04, "volume_Å3_per_atom": 16.4, "magnetic_order": "none", "formation_energy_with_spin_orbit_eV_per_atom": -2.061, "band_gap_with_spin_orbit_eV": 2.44, "least_direct_gap_with_spin_orbit_eV": 2.63, "dimensions_of_bonding": 3, "is_polar": false, "nearest_neighbours_Å": {"Cr–O": 1.6, "Ca–O": 2.33, "Pb–O": 2.6}, "neighbours": {"Ca": "6 O at 2.33 Å [CaO₆ octahedron, angles 78 to 102°]", "Pb": "6 O at 2.60 Å", "Cr": "4 O (1 at 1.60 and 3 at 1.65 Å) [CrO₄ tetrahedron]", "O1": "1 Cr at 1.60 Å", "O2": "1 Cr at 1.65 Å, 1 Ca at 2.33 Å and 1 Pb at 2.60 Å"}, "shortest_distances_of_other_pairs_Å": {"Pb–Cr": 3.56, "Ca–Pb": 3.58, "Ca–Cr": 3.89}, "lowest_mixture_of_other_formulas": [{"formula": "CaCrO4", "space_group": "I4_1/amd", "share_of_atoms": 0.5, "formation_energy_eV_per_atom": -2.529, "structure_is_from": "the Materials Project"}, {"formula": "PbCrO4", "space_group": "P2_1/c", "share_of_atoms": 0.5, "formation_energy_eV_per_atom": -1.765, "structure_is_from": "the Materials Project"}], "energy_above_that_mixture_meV_per_atom": 55}, "notes_on_the_results": {"notes": ["Through its 6 O, Ca shares faces with 2 Pb, and corners with 6 Cr. Through its 6 O, Pb shares faces with 2 Ca, and corners with 6 Cr. Through its 4 O, Cr shares corners with 3 Ca and 3 Pb.", "The formation energy is relative to fcc Ca, fcc Pb, antiferromagnetic bcc Cr and O₂ molecules.", "No moments survive from a start with parallel spins.", "The band gap is indirect, from H to A. The least direct gap lies at A."]}, "run_times": {"relaxation_and_ground_state": ["The learned potential PET-OMat, first guess at the structure, which DFT may not use (12 atoms): 5 s on 4 vCPUs (AMD EPYC).", "r²SCAN single point, 3 runs (12 atoms): from 7 s (36 k-points) to 14 s (4×4×4 k-mesh, spin-polarised) on 4 vCPUs (Intel Xeon), summing to 34 s.", "r²SCAN relaxation (12 atoms, 4×4×4 k-mesh, 5 steps): 16 s on 4 vCPUs (Intel Xeon).", "r²SCAN single point with band energies, 2 runs (12 atoms, 4×4×4 k-mesh): 10 s (bands at 11 k-points) and 13 s (bands at 40 k-points) on 4 vCPUs (Intel Xeon).", "r²SCAN+SOC single point with band energies, 2 runs (12 atoms, 36 k-points): 7 s (bands at 10 k-points) and 19 s (with a search for the band edges over many further k-points) on 16 vCPUs (Intel Xeon).", "Together these used 12 vCPU-minutes."]}}